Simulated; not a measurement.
{"formula": "Au5Sb", "space_group": "C2/m", "property": "plasma frequency and Fermi velocity", "method": {"name": "r²SCAN", "program": "The DFT code and BoltzTraP2 26.3.1", "known_error": "In our tests on 28 metals, its plasma frequencies missed the measured ones by 13% in the median and were mostly too high, most of all in the magnets Fe and FeSn, at 1.7 and 2.6 times the measured."}, "notes": ["BoltzTraP2 interpolated the bands from 518 irreducible k-points. The sums over the Fermi surface are at 300 K, without spin–orbit coupling. The plasma frequency is Drude's, unscreened. All electrons are taken to have one mean free path λ, which isn't calculated. Correlations that make electrons heavier are left out."], "caution": "The crystal's structure or ground state is in some doubt; see the notes after the results.", "values": {"plasma_frequency_eV": 5.95, "rms_fermi_velocity_1e5_m_per_s": 9.45, "resistivity_times_mean_free_path_1e-16_ohm_m2": 13.7, "lowest_plasma_frequency_eV": 5.61, "highest_plasma_frequency_eV": 6.34, "resistivity_times_mean_free_path_along_best_axis_1e-16_ohm_m2": 12.5, "resistivity_times_mean_free_path_along_worst_axis_1e-16_ohm_m2": 15.2}, "structure": {"cell": {"a": 9.436, "b": 4.033, "c": 6.256, "beta": 108.52}, "sites": [["Au", "2a", 0, 0, 0], ["Au", "4i", 0.3329, 0, 0.1554], ["Au", "4i", 0.3294, 0, 0.674], ["Sb", "2c", 0, 0, 0.5]], "relaxed_in": "r²SCAN", "starting_structure": "a calculated one from the Alexandria database"}, "ground_state": {"method": "r²SCAN", "program": "dft", "energy_above_hull_meV_per_atom": 91, "magnetic_order": "none"}, "notes_on_the_results": {"notes": ["The plasma frequency is 6.34 eV at 2° from the normal to the ab plane, 5.90 along b and 5.61 at 2° from a, with a root mean square of 5.95. On their own k-mesh, these sums have 0.29 states per eV and atom at the Fermi level.", "The resistivity times λ is 12.5 × 10⁻¹⁶ Ω m² at 8° from the normal to the ab plane, 13.8 along b and 15.2 at 8° from a, with a harmonic mean of 13.7.", "The remaining notes are on the crystal's structure and ground state.", "Another structure of this formula, one from Alexandria in space group P-62m, lies 8 meV per atom below the crystal."]}, "run_times": {"this_property": ["r²SCAN single point with band energies, 3 runs (6 atoms, 450 k-points): from 10 s (bands at 199 k-points) to 16 s (bands at 518 k-points) on 16 vCPUs (Intel Xeon), summing to 39 s.", "BoltzTraP2, band interpolation and Boltzmann transport, 2 runs (6 atoms, 4 bands): 7 s (199 irreducible k-points) and 7 s (518 irreducible k-points) on 4 vCPUs (AMD EPYC).", "Together these used 11 vCPU-minutes."]}}